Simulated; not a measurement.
{"step": "CH3NCH2* → CH3NCH* + H*", "face": "NbSi₂(10-12)", "about": "Part of a network of reactions for the thermal atomic layer deposition of NbSi2 on itself. The slab was cut from the crystal at rev-vdW-DF2's lattice (a = 4.810, c = 6.607 Å), and is 7.6 Å thick, with its lowest 52% of atoms held and Si outermost. In rev-vdW-DF2 it had the lowest surface energy, by only 1 to 3%, of 24 endings of 6 low-index faces that aren't polar, each in its smallest cell, at chemical potentials midway between those of the film's equilibria with its two neighbouring solids. In rev-vdW-DF2's tests of this slab with Cl, CO and an adatom, a finer k-mesh than the energies' moved an energy of adsorption by up to 0.006 eV (0.5%), a wider cell (where the site was the same) by 0.01 eV (1.0%), and more held layers by 0.03 eV (2.5%), where the percentages are of those energies' mean size.", "method": "Plane-wave PAW DFT in our DFT code. rev-vdW-DF2 made the structures and vibrations, from starts that learned potentials proposed, and r²SCAN+rVV10, optB88-vdW and RPBE are single points on those structures. optB88-vdW is close kin to rev-vdW-DF2, so their agreement shows little, and RPBE has no dispersion, so it binds large fragments too weakly. A star marks what is adsorbed. Each fragment is alone in its cell on a clean face, where a film that grows is crowded and rough. Energies are electronic, with no zero-point energy unless they say so. The slab is Nb27Si60, with its lowest 45 atoms held, in a cell of 1.53 nm² by 25 Å, with a dipole correction. Its k-mesh is 2×2 shifted for structures and 3×3 shifted for energies, which are extrapolated from a Gaussian smearing of 0.2 eV. Each energy had a search for lower electronic states. rev-vdW-DF2's also tested for a magnet, and the other methods have spin only where it found one. Wavenumbers are with the slab held still, so by the reduced mass the stretch of a bond to one of its atoms is too low, by up to about half where that atom is much the lighter. Reactants and products are each at their lowest found, and apart, from runs that aren't among those timed here. Free molecules and solids were relaxed in rev-vdW-DF2 too, in cells and meshes of their own, and each method has one cutoff for them and the slab. Atoms count as bonded within 1.22 times the sum of their covalent radii plus 0.1 Å, and hollows of different stacking aren't told apart.", "search": "The learned potential PET-MAD began 18 scans and 40 guesses with the bonds half made, and refined the lowest, which it also tried at 24 other places. Another learned potential climbed from 32 copies of the lowest tops. DFT tried 3 of the lowest paths, and a lower one may exist. Moves between sites and conformers are taken to be faster than the step. One calculator jumped between all these structures, which is the likely cause of any warning on its trajectory's energy.", "known_errors": ["Against 15 barriers of small molecules on Ru, Rh, Ir and NiAl, derived from measurements (three are those of functionals that match molecular beams, one of them RPBE), the mean absolute error was 0.41 eV (46% of the mean size) in rev-vdW-DF2, 0.50 (55%) in r²SCAN+rVV10, 0.35 (39%) in optB88-vdW and 0.16 (18%) in RPBE. On average rev-vdW-DF2 put the 7 from the gas 0.56 eV (77%) too low, the 5 splittings on the surface 0.29 eV (31%) too low and the 3 recombinations 0.28 eV (22%) too high. In rev-vdW-DF2, 29 differences between them of over 0.2 eV (0.87 on average) were 58% off, and 86% had the right sign. So rev-vdW-DF2 missed our pass mark (0.2 eV and 25%, with differences under 50% off and 85% right in sign). RPBE met it. Trends between faces are barely tested. No measured case had a halogen, a precursor or a large ligand, or was on Mo or a silicide.", "A random 162 steps were searched again on PET-MAD alone, about three times as hard and from another seed. In rev-vdW-DF2 its top was over 0.1 eV lower (about 14% of a typical barrier) in 24, and that much higher in 11. Only 10 of the lower ones were converged saddles that lead to the products, and those were at most 0.5 eV lower.", "As a test of the program alone, VASP made r²SCAN+rVV10 single points on the same structures for 1099 steps of smaller fragments without spin. Its barriers differed from our DFT code's by a mean 0.004 eV (0.6% of their mean size), and by at most 0.03."], "outcome": "The top is a saddle that was converged on DFT's forces, with a negative curvature along its mode. DFT relaxations from its two sides gave the structures before and after it. Those could stop at 0.05 eV/Å, so either may be a shelf and no true minimum.", "top_above_the_reactants_eV": {"rev-vdW-DF2": 0.61, "r²SCAN+rVV10": 0.64, "optB88-vdW": 0.71, "RPBE": 0.78, "range": "0.17 eV, 25% of their mean size (0.10 eV without RPBE)"}, "top_above_the_free_molecule_eV": {"rev-vdW-DF2": -1.23, "r²SCAN+rVV10": -1.33, "optB88-vdW": -1.13, "RPBE": -0.09, "range": "1.24 eV, 131% of their mean size (0.20 eV without RPBE)", "signs": "agree"}, "reaction_energy_eV": {"rev-vdW-DF2": -0.11, "r²SCAN+rVV10": -0.13, "optB88-vdW": -0.06, "RPBE": -0.01, "range": "0.12 eV, of values near zero (0.07 eV without RPBE)", "signs": "too near zero to tell"}, "rates": {"about": "By transition-state theory, at kT/h over the highest in free energy of the top and the two sides, with no tunnelling, diffusion or count of equivalent paths. Where two fragments meet, a constant is per site, and is to be multiplied by both coverages. The adsorbate's atoms vibrate harmonically on a rigid slab, with imaginary modes and those under 50 cm⁻¹ raised to that, which understates the entropy of what is loosely bound.", "°C": [200, 300, 400], "forward": {"rev-vdW-DF2_zero_point_change_to_the_top_eV": -0.17, "rev-vdW-DF2_prefactor_over_the_top_at_300_°C_per_s": "7.3e+12", "log10_rate_constant_per_s": {"rev-vdW-DF2": [8.0, 8.9, 9.6], "r²SCAN+rVV10": [7.8, 8.7, 9.4], "optB88-vdW": [7.0, 8.1, 8.8], "RPBE": [6.3, 7.5, 8.4], "range": [1.7, 1.4, 1.2], "range_without_RPBE": [1.0, 0.8, 0.8]}}, "backward": {"rev-vdW-DF2_zero_point_change_to_the_top_eV": -0.05, "rev-vdW-DF2_prefactor_over_the_top_at_300_°C_per_s": "8.1e+12", "log10_rate_constant_per_s": {"rev-vdW-DF2": [5.7, 7.0, 7.9], "r²SCAN+rVV10": [5.2, 6.6, 7.6], "optB88-vdW": [5.2, 6.5, 7.5], "RPBE": [5.0, 6.4, 7.4], "range": [0.7, 0.6, 0.5], "range_without_RPBE": [0.5, 0.5, 0.4]}}, "from_the_gas": {"about": "Of an ideal gas that is trapped at every collision, and then either leaves or takes this step, on 15 sites a nm².", "collisions_per_site_and_s_at_10_Pa": [12000.0, 11000.0, 10000.0], "log10_chance_per_collision": {"rev-vdW-DF2": [0.0, 0.0, 0.0], "r²SCAN+rVV10": [0.0, 0.0, 0.0], "optB88-vdW": [0.0, 0.0, 0.0], "RPBE": [-3.5, -3.8, -3.9], "range": [3.5, 3.8, 3.9], "range_without_RPBE": [0.0, 0.0, 0.0]}}}, "in_rev-vdW-DF2": {"apart": {"CH3NCH2*": "C to 1 Si; N to 1 Nb and 1 Si", "CH3NCH*": "C to 1 Nb and 1 Si; N to 1 Nb and 1 Si", "H*": "H to 1 Nb and 1 Si"}, "along_the_path": {"before": {"eV_against_the_top_on_the_structures_mesh": -0.61, "parting_C1–H3_Å": 1.14, "bonded": "C to 1 Nb and 1 Si; H to 1 Nb; N to 1 Nb and 1 Si"}, "top": {"eV_against_the_top_on_the_structures_mesh": 0.0, "parting_C1–H3_Å": 1.68, "bonded": "C to 1 Nb and 1 Si; H to 1 Nb; N to 1 Nb and 1 Si"}, "after": {"eV_against_the_top_on_the_structures_mesh": -0.3, "parting_C1–H3_Å": 2.58, "bonded": "C to 1 Nb and 1 Si; H to 1 Nb and 1 Si; N to 1 Nb and 1 Si"}}, "at_the_top": {"bonds_to_the_slab_Å": {"C1–Si(s)": [1.95], "C1–Nb(s)": [2.43], "H3–Nb(s)": [1.89], "N4–Si(s)": [1.87], "N4–Nb(s)": [2.38]}, "own_bonds_Å": {"C1–H2": 1.1, "C1–N4": 1.47, "N4–C5": 1.48, "C5–H6": 1.1, "C5–H7": 1.1, "C5–H8": 1.1}, "bader_charge_e": -1.69, "bader_charges_e": {"C1": -0.52, "H2": 0.04, "H3": -0.22, "N4": -1.34, "C5": 0.3, "H6": 0.02, "H7": 0.02, "H8": 0.01}, "work_function_eV": {"clean": 4.98, "with_it": 4.56}, "d_band_centre_of_the_bonded_atoms_when_clean_eV": 0.6, "largest_move_of_a_slab_atom_Å": 0.36, "wavenumbers_cm-1": "944i 127 196 238 293 335 405 492 656 695 839 884 1041 1098 1122 1246 1394 1424 1438 1477 2909 2954 2978 3016", "structure_Å": "C1 0.00 0.00 0.40; H2 -0.49 0.14 1.38; H3 -0.79 -1.47 0.25; N4 1.37 -0.51 0.57; C5 1.68 -0.85 1.98; H6 2.73 -1.16 2.06; H7 1.03 -1.68 2.31; H8 1.51 0.03 2.63; Nb(s) -1.19 -0.91 -1.51; Si(s) -0.20 1.63 -0.64; Nb(s) 1.81 -2.07 -1.17; Si(s) 2.61 0.47 -0.44"}}, "notes": ["No barrier was sought between the gas and its adsorbed state."], "run_times": ["a search for a fragment's poses with the learned potential PET-MAD (95 atoms): 610 s on 16 vCPUs (Intel Xeon).", "a search for a step's saddles with the learned potential PET-MAD (95 atoms): 1,681 s on 16 vCPUs (Intel Xeon).", "rev-vdW-DF2 search for a saddle and its ends in our DFT code, with the learned potential PET-MAD choosing the steps (95 atoms): 1,862 s on 16 vCPUs (Intel Xeon).", "rev-vdW-DF2 relaxation of a slab in our DFT code (87 atoms): 33 s on 16 vCPUs (AMD EPYC).", "rev-vdW-DF2 single point on a slab in our DFT code, with a search for lower electronic states, 3 runs (87 to 95 atoms): 16 to 548 s each on 16 vCPUs (AMD EPYC, Intel Xeon).", "r²SCAN+rVV10 single point on a slab in our DFT code, with a search for lower electronic states, 2 runs (87 to 95 atoms): 89 to 128 s each on 16 vCPUs (AMD EPYC).", "optB88-vdW single point on a slab in our DFT code, with a search for lower electronic states, 2 runs (87 to 95 atoms): 46 to 48 s each on 16 vCPUs (AMD EPYC).", "RPBE single point on a slab in our DFT code, with a search for lower electronic states, 2 runs (87 to 95 atoms): 24 to 121 s each on 16 vCPUs (AMD EPYC, Intel Xeon).", "searches for saddles and their ends with a learned potential, and not DFT (95 atoms): 37 s on one shared H100.", "rev-vdW-DF2 force constants of an adsorbate by finite differences in our DFT code, 2 runs (95 atoms): 321 to 382 s each on 16 vCPUs (AMD EPYC)."]}